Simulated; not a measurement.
{"step": "CHCHCC* → C2H2* + C2*", "face": "Mo(321)", "about": "Part of a network of reactions for the thermal atomic layer deposition of Mo on itself. The slab was cut from the crystal at rev-vdW-DF2's lattice (a = 3.149 Å), and is 8.2 Å thick, with its lowest 45% of atoms held. It has narrow (110) terraces, between close-packed steps. In rev-vdW-DF2's tests of this slab with Cl, CO and an adatom, a finer k-mesh than the energies' moved an energy of adsorption by up to 0.02 eV (0.9%), a wider cell (where the site was the same) by 0.010 eV (0.5%), and more held layers by 0.007 eV (0.4%), where the percentages are of those energies' mean size.", "method": "Plane-wave PAW DFT in our DFT code. rev-vdW-DF2 made the structures and vibrations, from starts that learned potentials proposed, and r²SCAN+rVV10, optB88-vdW and RPBE are single points on those structures. optB88-vdW is close kin to rev-vdW-DF2, so their agreement shows little, and RPBE has no dispersion, so it binds large fragments too weakly. A star marks what is adsorbed. Each fragment is alone in its cell on a clean face, where a film that grows is crowded and rough. Energies are electronic, with no zero-point energy unless they say so. The slab is Mo66, with its lowest 30 atoms held, in a cell of 1.11 nm² by 25 Å, with a dipole correction. Its k-mesh is 2×2 shifted for structures and 3×3 for energies, which are extrapolated from a Gaussian smearing of 0.2 eV. Each energy had a search for lower electronic states. rev-vdW-DF2's also tested for a magnet, and the other methods have spin only where it found one. Wavenumbers are with the slab held still, so by the reduced mass the stretch of a bond to one of its atoms is too low, by up to about half where that atom is much the lighter. Reactants and products are each at their lowest found, and apart, from runs that aren't among those timed here. Atoms count as bonded within 1.22 times the sum of their covalent radii plus 0.1 Å, and hollows of different stacking aren't told apart.", "search": "The learned potential PET-MAD began 18 scans and 40 guesses with the bonds half made, and refined the lowest, which it also tried at 24 other places. Another learned potential climbed from 32 copies of the lowest tops. DFT tried 2 of the lowest paths, and a lower one may exist. Moves between sites and conformers are taken to be faster than the step. One calculator jumped between all these structures, which is the likely cause of any warning on its trajectory's energy.", "known_errors": ["Against 15 barriers of small molecules on Ru, Rh, Ir and NiAl, derived from measurements (three are those of functionals that match molecular beams, one of them RPBE), the mean absolute error was 0.41 eV (46% of the mean size) in rev-vdW-DF2, 0.50 (55%) in r²SCAN+rVV10, 0.35 (39%) in optB88-vdW and 0.16 (18%) in RPBE. On average rev-vdW-DF2 put the 7 from the gas 0.56 eV (77%) too low, the 5 splittings on the surface 0.29 eV (31%) too low and the 3 recombinations 0.28 eV (22%) too high. In rev-vdW-DF2, 29 differences between them of over 0.2 eV (0.87 on average) were 58% off, and 86% had the right sign. So rev-vdW-DF2 missed our pass mark (0.2 eV and 25%, with differences under 50% off and 85% right in sign). RPBE met it. Trends between faces are barely tested. No measured case had a halogen, a precursor or a large ligand, or was on Mo or a silicide.", "A random 162 steps were searched again on PET-MAD alone, about three times as hard and from another seed. In rev-vdW-DF2 its top was over 0.1 eV lower (about 14% of a typical barrier) in 24, and that much higher in 11. Only 10 of the lower ones were converged saddles that lead to the products, and those were at most 0.5 eV lower.", "As a test of the program alone, VASP made r²SCAN+rVV10 single points on the same structures for 1099 steps of smaller fragments without spin. Its barriers differed from our DFT code's by a mean 0.004 eV (0.6% of their mean size), and by at most 0.03."], "outcome": "The top is a saddle that was converged on DFT's forces, with a negative curvature along its mode. DFT relaxations from its two sides gave the structures before and after it. Those could stop at 0.05 eV/Å, so either may be a shelf and no true minimum.", "top_above_the_reactants_eV": {"rev-vdW-DF2": 0.76, "r²SCAN+rVV10": 0.75, "optB88-vdW": 0.89, "RPBE": 0.95, "range": "0.20 eV, 24% of their mean size (0.14 eV without RPBE)"}, "reaction_energy_eV": {"rev-vdW-DF2": -0.56, "r²SCAN+rVV10": -0.71, "optB88-vdW": -0.56, "RPBE": -0.61, "range": "0.15 eV, 25% of their mean size (0.15 eV without RPBE)", "signs": "agree"}, "rates": {"about": "By transition-state theory, at kT/h over the highest in free energy of the top and the two sides, with no tunnelling, diffusion or count of equivalent paths. Where two fragments meet, a constant is per site, and is to be multiplied by both coverages. The adsorbate's atoms vibrate harmonically on a rigid slab, with imaginary modes and those under 50 cm⁻¹ raised to that, which understates the entropy of what is loosely bound.", "°C": [200, 300, 400], "forward": {"rev-vdW-DF2_zero_point_change_to_the_top_eV": -0.09, "rev-vdW-DF2_prefactor_over_the_top_at_300_°C_per_s": "5.4e+12", "log10_rate_constant_per_s": {"rev-vdW-DF2": [5.6, 6.9, 7.8], "r²SCAN+rVV10": [5.7, 6.9, 7.8], "optB88-vdW": [4.2, 5.7, 6.8], "RPBE": [3.5, 5.2, 6.3], "range": [2.2, 1.7, 1.5], "range_without_RPBE": [1.5, 1.2, 1.0]}}, "backward": {"rev-vdW-DF2_zero_point_change_to_the_top_eV": -0.03, "rev-vdW-DF2_prefactor_over_the_top_at_300_°C_per_s": "3.5e+12", "log10_rate_constant_per_s": {"rev-vdW-DF2": [-1.2, 1.2, 2.9], "r²SCAN+rVV10": [-2.7, -0.1, 1.8], "optB88-vdW": [-2.6, 0.0, 1.9], "RPBE": [-3.8, -0.9, 1.1], "range": [2.6, 2.1, 1.8], "range_without_RPBE": [1.5, 1.3, 1.1]}}}, "in_rev-vdW-DF2": {"apart": {"CHCHCC*": "C to 3 Mo (×3); C to 2 Mo", "C2H2*": "C to 3 Mo (×2)", "C2*": "C to 4 Mo; C to 3 Mo"}, "along_the_path": {"before": {"eV_against_the_top_on_the_structures_mesh": -0.37, "parting_C2–C3_Å": 1.48, "bonded": "C to 4 Mo (×2); C to 3 Mo (×2); H to 1 Mo"}, "top": {"eV_against_the_top_on_the_structures_mesh": 0.0, "parting_C2–C3_Å": 1.89, "bonded": "C to 4 Mo (×2); C to 3 Mo (×2)"}, "after": {"eV_against_the_top_on_the_structures_mesh": -0.38, "parting_C2–C3_Å": 2.54, "bonded": "C to 4 Mo (×2); C to 3 Mo (×2); H to 1 Mo"}}, "at_the_top": {"bonds_to_the_slab_Å": {"C1–Mo(s)": [2.14, 2.23, 2.25, 2.35], "C2–Mo(s)": [2.13, 2.17, 2.25], "C3–Mo(s)": [2.3, 2.37, 2.37, 2.4], "C5–Mo(s)": [2.22, 2.22, 2.24]}, "own_bonds_Å": {"C1–C2": 1.39, "C2–C3": 1.89, "C3–H4": 1.13, "C3–C5": 1.47, "C5–H6": 1.1}, "bader_charge_e": -2.47, "bader_charges_e": {"C1": -0.77, "C2": -0.65, "C3": -0.48, "H4": 0.04, "C5": -0.66, "H6": 0.05}, "work_function_eV": {"clean": 4.45, "with_it": 4.43}, "d_band_centre_of_the_bonded_atoms_when_clean_eV": -0.2, "largest_move_of_a_slab_atom_Å": 0.15, "wavenumbers_cm-1": "333i 305 328 362 366 407 437 478 488 516 712 865 931 1003 1090 1204 2618 2935", "structure_Å": "C1 0.00 0.00 0.22; C2 -1.31 0.05 0.68; C3 -1.98 1.80 0.44; H4 -1.21 2.24 1.14; C5 -3.38 2.05 0.81; H6 -3.51 2.61 1.76; Mo(s) 0.76 -1.24 -1.47; Mo(s) -1.29 0.71 -1.47; Mo(s) 1.56 1.18 -0.64; Mo(s) -1.28 -1.96 -0.02; Mo(s) -3.41 -0.06 0.11; Mo(s) -3.31 2.57 -1.37; Mo(s) -0.38 3.18 -0.70; Mo(s) -5.45 1.76 0.05"}}, "run_times": ["a search for a fragment's poses with the learned potential PET-MAD (72 atoms): 294 s on 16 vCPUs (AMD EPYC).", "a search for a step's saddles with the learned potential PET-MAD (72 atoms): 244 s on 16 vCPUs (AMD EPYC).", "rev-vdW-DF2 search for a saddle and its ends in our DFT code, with the learned potential PET-MAD choosing the steps (72 atoms): 989 s on 16 vCPUs (Intel Xeon).", "rev-vdW-DF2 relaxation of a slab in our DFT code (66 atoms): 29 s on 16 vCPUs (AMD EPYC).", "rev-vdW-DF2 single point on a slab in our DFT code, with a search for lower electronic states, 3 runs (66 to 72 atoms): 16 to 344 s each on 16 vCPUs (AMD EPYC).", "r²SCAN+rVV10 single point on a slab in our DFT code, with a search for lower electronic states, 2 runs (66 to 72 atoms): 117 to 371 s each on 16 vCPUs (AMD EPYC, Intel Xeon).", "optB88-vdW single point on a slab in our DFT code, with a search for lower electronic states, 2 runs (66 to 72 atoms): 36 to 61 s each on 16 vCPUs (AMD EPYC).", "RPBE single point on a slab in our DFT code, with a search for lower electronic states, 2 runs (66 to 72 atoms): 34 to 157 s each on 16 vCPUs (AMD EPYC).", "searches for saddles and their ends with a learned potential, and not DFT (72 atoms): 26 s on one shared H100.", "rev-vdW-DF2 force constants of an adsorbate by finite differences in our DFT code (72 atoms): 1,759 s on 16 vCPUs (Intel Xeon)."]}